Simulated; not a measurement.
{"material": "amorphous SiO₂/largely crystalline HfO₂ with an oxide layer of 75% Gd and 25% Ra", "family": "dipole layers between amorphous silica and largely crystalline hafnia", "design": {"dopant": "Gd", "codopant": "Ra", "share": 25}, "added_cations_1e14_per_cm2": {"Gd": 5.44, "Ra": 1.81}, "method": "Learned potentials made this structure. NEP89 quenched the two films, and PET-MAD relaxed them, and then, with every mass set to 25 u, melted the middle of the stack at 5000 K, held it at 3200 K for 4.5 ps, cooled it to 1400 K in 9 ps and then to 100 K, and relaxed it. r²SCAN in VASP at 420 eV (PAW, Γ point, dipole correction) then relaxed it for up to 12 steps, towards 0.12 eV/Å. Atoms tagged 0 stayed where the potentials put them, and those tagged 2 moved as one body. A threshold shift is the vacuum step of a blank, which is the same stack with a layer of HfO₂, less this stack's. The learned potential is poor for open 4f shells, so it melted Y in place of Gd, and only the DFT relaxation tells the two apart. There Gd is trivalent, with its 4f electrons held in the core, so their levels are left out of the gap. Our DFT code has no PAW file of Eu, Gd or Yb with 4f in the core, so VASP calculated these cells. The undoped ones are our DFT code's.", "check_against_measurements": "This method missed its check: for six elements, differences between mean shifts were 0.32 V off, where 0.25 was allowed and predicting no change gives 0.44. That supports a large change's direction, and not its size. The other quantities are unchecked. Measured with Gd alone, in other stacks: about −0.35 V from a cap of unknown dose, though +0.11 V without the gate's silicon overlayer (Caraveo-Frescas et al., Applied Physics Letters, 2012). No measured shift was compared for Ra.", "limits": "There is no silicon channel, gate metal or fixed charge, and the layer was put at the interface by hand. The potentials have no explicit long-range electrostatics. PET-MAD's energies favour large dipoles more than r²SCAN's do, so it probably exaggerates differences between layers. The slab's free faces can set its gap. The melt's height is fixed by an assumed volume for each oxide, which the added thickness mostly repeats.", "note": "This is one small glass. Its step scatters from glass to glass by 0.6 to 1.2 V, depending on the layer, so only the mean of many is a prediction. A state's shares are of its weight inside VASP's PAW spheres, and another division would give other shares.", "zero_of_the_shifts": "The blank only adds HfO₂ to HfO₂, which should shift nothing, yet its vacuum step lies 0.26 ± 0.05 V from that of the stack with no layer, for an unknown cause. So the zero of these shifts is unsure by about that much, and those from the blank were mostly more negative than the measured ones.", "threshold_shift_of_all_cells_V": {"mean": -0.665, "standard_error": 0.073, "cells": 128, "mean_from_the_stack_with_no_layer": -0.4}, "r2SCAN": {"vacuum_step_hafnia_less_silica_eV": 0.153, "slab_gap_eV": 3.662, "highest_filled_state_shares": {"O": 0.95, "Si": 0.0, "Hf": 0.05, "Gd": 0.0, "Ra": 0.0}, "lowest_empty_state_shares": {"O": 0.24, "Si": 0.09, "Hf": 0.03, "Gd": 0.63, "Ra": 0.0}, "threshold_shift_V": -1.069, "largest_force_left_eV_per_angstrom": 0.215, "dopants": {"Gd": {"effective_coordination_number": 5.01, "oxygen_bond_angstrom": 2.264, "share_of_its_oxygens_on_Si": 0.5, "share_of_its_oxygens_on_Hf": 0.54}, "Ra": {"effective_coordination_number": 7.05, "oxygen_bond_angstrom": 2.905, "share_of_its_oxygens_on_Si": 0.07, "share_of_its_oxygens_on_Hf": 0.93}}, "Si_O_Si_bridges": 42, "oxygens_on_one_Si": 12, "O_O_bonds": 0}, "structure_from_the_learned_potentials": {"cell_angstrom": [10.5, 10.5, 30.0], "elements": "O O O O O O O O O O Si O O Si O Si O Si Si Si O O Si O Si Si O O O O O O O O O Si Si Si Si O O O O Si Si Si Si O O O O O O Si O Si Si Si O Si Si O O O Si O O O O O O O O O Hf O O Hf O O O O Hf Hf O Hf Hf O O O O O O O Hf Hf Hf O O O Hf O O O O Hf O O O O O Hf Hf O O O O Hf O O O Hf Hf O O Hf Hf O O O Hf O Hf O O Hf Hf O Hf O Hf O O O Gd Ra O O Ra O O O Gd Gd Gd O O Gd O O O Gd O", "tags": "1111110101100110011011001100011111101000000011001010110101000101010000002122121222221111211211111221122111122212122222112121221122222111112122111111111111111111111", "positions_angstrom": [[9.783, 4.198, 16.293], [5.266, 3.752, 11.939], [10.012, 10.088, 11.122], [1.642, 0.482, 9.88], [9.745, 5.282, 11.403], [0.498, 5.682, 13.808], [4.453, 9.65, 6.96], [8.152, 8.846, 16.73], [8.537, 1.467, 6.512], [8.296, 7.344, 10.724], [3.748, 4.115, 11.427], [7.376, 3.233, 5.199], [0.946, 4.693, 7.201], [1.115, 0.033, 14.988], [5.583, 10.494, 10.647], [6.876, 3.673, 9.122], [5.668, 2.308, 6.724], [5.94, 10.409, 12.194], [1.758, 2.064, 10.41], [7.638, 4.477, 6.24], [7.516, 4.77, 10.138], [6.979, 2.119, 9.69], [7.037, 1.801, 5.984], [3.736, 7.984, 9.019], [5.979, 2.845, 13.095], [0.161, 10.344, 9.625], [4.227, 7.091, 6.613], [0.634, 2.072, 6.792], [2.06, 8.692, 7.094], [9.427, 8.329, 12.963], [2.839, 4.614, 12.643], [3.792, 5.372, 10.28], [5.61, 1.254, 12.974], [8.396, 2.405, 19.904], [1.447, 8.334, 12.083], [10.15, 5.696, 7.224], [8.036, 8.219, 12.096], [1.544, 3.213, 7.53], [5.978, 0.838, 9.371], [6.539, 0.26, 5.607], [0.088, 8.867, 8.926], [5.784, 6.479, 8.589], [7.687, 3.846, 7.738], [4.573, 2.698, 7.85], [5.315, 7.736, 12.736], [4.582, 6.73, 9.735], [0.469, 8.68, 7.344], [9.09, 5.178, 6.099], [5.066, 7.304, 11.193], [5.279, 3.87, 8.764], [7.517, 9.837, 12.128], [10.352, 9.984, 6.568], [3.181, 2.651, 10.937], [0.209, 9.23, 12.384], [9.738, 0.863, 8.699], [9.738, 5.054, 13.024], [5.798, 6.813, 6.982], [8.78, 5.819, 10.193], [4.536, 1.378, 8.806], [9.944, 0.983, 7.098], [3.575, 8.362, 7.43], [8.504, 5.711, 13.812], [6.461, 5.6, 6.153], [0.556, 2.253, 11.433], [6.073, 9.755, 6.823], [0.396, 10.487, 13.426], [9.519, 5.755, 8.718], [6.605, 8.215, 6.671], [3.15, 3.108, 7.189], [6.627, 10.364, 8.239], [1.504, 2.949, 9.118], [10.481, 7.232, 6.827], [4.681, 1.333, 22.984], [5.343, 9.339, 16.068], [1.179, 8.054, 24.374], [1.176, 9.308, 22.79], [1.319, 8.159, 20.104], [6.428, 5.47, 23.273], [4.951, 4.914, 18.662], [1.181, 6.582, 22.986], [6.427, 4.095, 24.743], [8.175, 9.31, 22.791], [9.928, 5.471, 23.273], [4.68, 2.802, 24.375], [4.361, 7.154, 13.891], [6.721, 5.663, 17.992], [6.386, 9.32, 17.704], [0.266, 3.216, 19.13], [8.178, 6.585, 22.983], [9.974, 5.173, 21.109], [5.771, 2.636, 20.346], [1.182, 4.057, 22.794], [7.36, 6.108, 16.187], [6.34, 0.111, 21.124], [3.683, 8.358, 15.605], [1.006, 10.056, 20.299], [1.403, 4.135, 20.421], [2.93, 1.655, 24.801], [2.928, 4.096, 24.752], [0.808, 0.117, 18.465], [8.185, 4.183, 20.735], [9.924, 1.656, 24.801], [2.93, 6.906, 24.801], [6.467, 5.225, 21.104], [5.685, 3.354, 14.603], [9.578, 10.173, 17.518], [1.452, 5.637, 19.092], [6.428, 9.346, 24.749], [8.179, 1.338, 22.975], [4.679, 6.585, 22.982], [6.268, 7.572, 18.612], [9.926, 0.22, 23.274], [4.663, 4.246, 20.549], [6.427, 6.904, 24.8], [9.928, 6.906, 24.799], [4.685, 9.309, 22.788], [4.676, 4.058, 22.792], [2.928, 0.22, 23.273], [2.895, 0.089, 21.036], [7.621, 0.282, 18.427], [1.178, 1.333, 22.99], [4.623, 1.03, 20.402], [4.68, 8.054, 24.373], [9.987, 0.506, 21.221], [2.929, 9.347, 24.742], [8.178, 2.804, 24.37], [9.188, 3.124, 17.885], [0.053, 9.601, 15.792], [8.179, 4.062, 22.788], [6.433, 1.653, 24.798], [8.178, 8.055, 24.374], [9.927, 4.098, 24.745], [6.431, 0.218, 23.273], [3.033, 5.372, 21.17], [2.456, 4.468, 16.477], [1.903, 6.244, 17.172], [8.18, 0.367, 20.342], [2.108, 7.066, 15.262], [1.178, 2.806, 24.378], [10.484, 7.001, 17.27], [2.929, 5.468, 23.278], [9.924, 9.347, 24.746], [3.374, 7.591, 17.444], [9.299, 9.206, 19.511], [7.777, 4.124, 15.129], [4.515, 2.599, 16.869], [7.184, 3.653, 17.286], [3.122, 2.872, 20.203], [3.899, 7.839, 20.29], [6.894, 7.511, 12.994], [1.267, 1.6, 15.242], [9.876, 3.491, 13.518], [9.146, 7.307, 15.546], [9.396, 1.655, 12.458], [1.021, 3.694, 15.061], [5.002, 9.317, 12.878], [4.869, 0.076, 18.724], [10.115, 6.998, 19.47], [8.413, 5.296, 19.029], [9.3, 1.505, 16.848], [7.584, 2.838, 12.952], [2.281, 6.618, 13.136], [2.591, 9.88, 15.036]]}, "structure_after_r2SCAN": {"cell_angstrom": [10.5, 10.5, 30.0], "elements": "O O O O O O O O O O Si O O Si O Si O Si Si Si O O Si O Si Si O O O O O O O O O Si Si Si Si O O O O Si Si Si Si O O O O O O Si O Si Si Si O Si Si O O O Si O O O O O O O O O Hf O O Hf O O O O Hf Hf O Hf Hf O O O O O O O Hf Hf Hf O O O Hf O O O O Hf O O O O O Hf Hf O O O O Hf O O O Hf Hf O O Hf Hf O O O Hf O Hf O O Hf Hf O Hf O Hf O O O Gd Ra O O Ra O O O Gd Gd Gd O O Gd O O O Gd O", "tags": "1111110101100110011011001100011111101000000011001010110101000101010000002122121222221111211211111221122111122212122222112121221122222111112122111111111111111111111", "positions_angstrom": [[10.121, 4.159, 16.128], [5.331, 3.676, 11.906], [10.072, 10.066, 11.106], [1.668, 0.473, 9.813], [9.843, 5.226, 11.298], [0.617, 5.745, 13.659], [4.453, 9.65, 6.96], [8.566, 8.787, 16.542], [8.537, 1.467, 6.512], [8.386, 7.338, 10.698], [3.805, 4.039, 11.46], [7.376, 3.233, 5.199], [0.946, 4.693, 7.201], [1.478, -0.036, 14.827], [5.637, 10.477, 10.647], [6.876, 3.673, 9.122], [5.668, 2.308, 6.724], [6.013, 10.373, 12.195], [1.785, 2.038, 10.39], [7.638, 4.477, 6.24], [7.52, 4.779, 10.125], [6.976, 2.118, 9.648], [7.037, 1.801, 5.984], [3.736, 7.984, 9.019], [6.094, 2.783, 13.063], [0.172, 10.349, 9.611], [4.227, 7.091, 6.613], [0.634, 2.072, 6.792], [2.06, 8.692, 7.094], [9.571, 8.336, 12.912], [2.883, 4.451, 12.713], [3.805, 5.39, 10.384], [5.653, 1.207, 12.971], [8.656, 2.274, 19.787], [1.519, 8.191, 11.814], [10.15, 5.696, 7.224], [8.167, 8.226, 12.072], [1.544, 3.213, 7.53], [5.978, 0.838, 9.371], [6.539, 0.26, 5.607], [0.088, 8.867, 8.926], [5.784, 6.479, 8.589], [7.687, 3.846, 7.738], [4.573, 2.698, 7.85], [5.487, 7.672, 12.697], [4.598, 6.731, 9.746], [0.469, 8.68, 7.344], [9.09, 5.178, 6.099], [5.191, 7.304, 11.144], [5.279, 3.87, 8.764], [7.6, 9.822, 12.107], [10.352, 9.984, 6.568], [3.218, 2.615, 10.897], [0.373, 9.147, 12.261], [9.738, 0.863, 8.699], [9.864, 5.046, 12.921], [5.798, 6.813, 6.982], [8.807, 5.803, 10.188], [4.536, 1.378, 8.806], [9.944, 0.983, 7.098], [3.575, 8.362, 7.43], [8.617, 5.7, 13.667], [6.461, 5.6, 6.153], [0.598, 2.211, 11.42], [6.073, 9.755, 6.823], [0.763, 10.347, 13.281], [9.519, 5.755, 8.718], [6.605, 8.215, 6.671], [3.15, 3.108, 7.189], [6.627, 10.364, 8.239], [1.504, 2.949, 9.118], [10.481, 7.232, 6.827], [5.139, 1.19, 22.803], [5.731, 9.133, 15.889], [1.637, 7.911, 24.192], [1.634, 9.165, 22.609], [1.784, 8.105, 19.86], [6.886, 5.326, 23.092], [5.287, 4.93, 18.601], [1.639, 6.439, 22.805], [6.885, 3.952, 24.562], [8.633, 9.167, 22.61], [10.386, 5.328, 23.092], [5.138, 2.659, 24.194], [4.588, 7.002, 13.831], [7.095, 5.56, 17.941], [6.807, 9.158, 17.524], [0.429, 3.242, 19.138], [8.636, 6.442, 22.802], [10.424, 5.158, 20.993], [5.91, 2.408, 19.762], [1.64, 3.914, 22.612], [7.666, 6.046, 16.131], [6.82, 0.026, 20.984], [4.01, 8.28, 15.488], [1.446, 9.978, 20.081], [1.805, 4.083, 20.289], [3.388, 1.512, 24.62], [3.386, 3.953, 24.571], [1.242, 0.094, 18.261], [8.733, 4.071, 20.569], [10.382, 1.513, 24.62], [3.388, 6.763, 24.62], [6.925, 4.928, 20.91], [5.86, 3.328, 14.555], [9.973, 10.112, 17.373], [1.87, 5.552, 18.927], [6.886, 9.203, 24.568], [8.637, 1.195, 22.794], [5.137, 6.442, 22.801], [6.774, 7.474, 18.528], [10.384, 0.077, 23.093], [5.032, 4.059, 20.396], [6.885, 6.76, 24.619], [10.386, 6.763, 24.618], [5.143, 9.166, 22.607], [5.134, 3.914, 22.611], [3.386, 0.077, 23.092], [3.308, -0.007, 20.863], [8.023, 0.092, 18.306], [1.636, 1.19, 22.809], [5.091, 0.726, 20.233], [5.138, 7.911, 24.192], [10.439, 0.402, 21.054], [3.387, 9.204, 24.561], [8.636, 2.661, 24.188], [9.518, 3.121, 17.708], [0.418, 9.56, 15.647], [8.637, 3.919, 22.606], [6.891, 1.51, 24.617], [8.636, 7.911, 24.193], [10.385, 3.954, 24.564], [6.889, 0.074, 23.092], [3.465, 5.241, 21.022], [2.752, 4.435, 16.302], [2.234, 6.182, 17.045], [8.635, 0.282, 20.19], [2.331, 7.063, 15.122], [1.636, 2.663, 24.196], [10.848, 6.942, 17.172], [3.387, 5.325, 23.097], [10.382, 9.204, 24.565], [3.744, 7.484, 17.271], [9.802, 9.158, 19.335], [7.976, 4.072, 15.035], [4.715, 2.627, 17.008], [7.52, 3.585, 17.194], [3.373, 2.853, 19.975], [4.373, 7.641, 20.069], [7.052, 7.49, 12.959], [1.53, 1.554, 14.99], [9.992, 3.505, 13.463], [9.527, 7.179, 15.422], [9.564, 1.537, 12.642], [1.424, 3.681, 14.776], [5.103, 9.237, 12.855], [5.281, -0.302, 18.614], [10.513, 6.949, 19.373], [8.836, 5.159, 18.86], [9.634, 1.448, 16.748], [7.689, 2.712, 12.816], [2.476, 6.601, 12.998], [2.956, 9.829, 14.898]]}, "run_times": ["melt and quench of 2 cells with the learned potential PET-MAD, 64 runs (163 atoms): 2,218 to 5,334 s each on 4 vCPUs (AMD EPYC, Intel Xeon).", "r²SCAN relaxation in VASP, 128 runs (163 atoms): 1,166 to 4,806 s each on 16 vCPUs (AMD EPYC, Intel Xeon).", "HSE06 single point in VASP, 4 runs (163 atoms): 1,309 to 2,585 s each on 16 vCPUs (AMD EPYC, Intel Xeon)."]}